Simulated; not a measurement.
{"formula": "TiN", "space_group": "Fm-3m", "property": "the optical frequencies, with the atoms that move in each", "method": {"name": "lattice dynamics at Γ, starting from the crystal as relaxed in r²SCAN+D4", "program": "our DFT code", "run_in": "r²SCAN+D4", "as_run": ["Our DFT code calculated the vibrations at Γ from displacements in r²SCAN+D4, for the relaxed crystal."], "in_general": "The harmonic frequencies at the zone centre of the primitive cell are calculated in the ground state's own method and magnetic order, for a metal or an insulator. They leave out the longitudinal shift, anharmonicity and the rest of the zone, so they can't show that a crystal is stable. Against 15 or more crystals' measurements, r²SCAN's and HSE06's highest frequency was typically 2 or 3% off, more if soft. Our DFT code gives the force constants, or VASP the forces on displaced atoms, from which our own scripts take them. The scripts impose the crystal's symmetry and the acoustic sum rule, and find the modes."}, "notes": ["Our DFT code calculated the vibrations at Γ from displacements in r²SCAN+D4, for the relaxed crystal."], "values": {"lowest_optical_vibration_at_Γ_in_cm⁻¹": 530, "highest_vibration_at_Γ_without_the_longitudinal_shift_in_cm⁻¹": 530}, "structure": {"cell": {"a": 4.22}, "sites": [["Ti", "4a", 0, 0, 0], ["N", "4b", 0.5, 0.5, 0.5]], "relaxed_in": "r²SCAN+D4", "starting_structure": "a measured one from the Crystallography Open Database"}, "notes_on_the_results": {"notes": ["Optical vibrations at Γ in cm⁻¹: 530 (×3). Its kinetic energy is 77% N and 23% Ti.", "Each element's frequency in cm⁻¹, if one of its atoms moved in every primitive cell, all in step, with the other atoms held, as a root mean square over sites and directions: Ti 252 and N 467. That leaves out the forces between an atom and its own copies, the nearest 3.0 Å away, so an atom that moved alone could be far faster. The root mean square of all the frequencies at Γ, with the three acoustic ones as zero, is 375 cm⁻¹."]}, "run_times": {"this_calculation": ["Our DFT code, r²SCAN+D4 finite-difference Γ-point phonons with their ground state (2 atoms, 22×22×22 k-mesh): 7 s on 16 vCPUs (Intel Xeon)."]}}